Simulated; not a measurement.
{"formula": "Mn2CoIn", "space_group": "Imm2", "property": "surface energy and work function", "of": {"face": "(0 1 1)", "terminations": ["half a plane of Mn, with Mn at 0.98 Å and Co at 1.87 Å beneath it as cut", "half a plane of Mn, with In at 1.02 Å beneath it as cut"]}, "method": {"name": "r²SCAN on a slab", "program": "dft", "known_error": "In our r²SCAN tests on four faces of Fe and Ni, work functions were 0.25 to 1.0 eV too low, and Fe's mean surface energy matched measurement; other magnets' are untested."}, "notes": ["The slab was started in the crystal's magnetic order, and no other was tried at the face.", "The surface stress is rough: in our test on one face of a metal, it went from 0.8 to 1.9 N/m with the mesh and the thickness.", "The moments are sizes, for each element's outermost atoms, however deep those lie. Each is within a sphere whose radius is about 0.4 of its atom's shortest bond, so a change in that bond at the face changes the value by that alone.", "The cut leaves half of one plane on each side, and a face that ends in a whole plane can have very different values.", "The cut breaks 25.6 Mn–In (2.73 to 2.95 Å), 19.2 Mn–Co (2.73 to 3.15 Å), 12.8 Mn–Mn (2.70 to 3.02 Å) and 6.4 Co–In (3.02 Å) bonds per nm², for the two new faces together.", "The slab's two sides differ, so its energy and stress are their means, and any pair of numbers is in the order of the terminations.", "The slab is bare and stoichiometric. A learned potential (PET-OMat) chose its cut and starting positions, from which r²SCAN relaxed it, with its middle held. A reconstruction may have been missed, and no other thickness was tried.", "The remaining notes are on the crystal's structure and ground state.", "r²SCAN puts the magnetic metals Cr, Fe and Co too low in energy beside many of their compounds, so one that has been made can seem unstable, most of all where that element is among its competing phases.", "r²SCAN can give a metal moments that are too large, or that the real one lacks, and can choose the wrong order.", "r²SCAN's large moments on Mn made several metals' volumes over 5% too large in our tests."], "caution": "The crystal's structure or ground state is in some doubt; see the notes after the results.", "values": {"mean_surface_energy_J_per_m2": 1.48, "work_function_eV": [3.72, 3.93], "mean_tensile_surface_stress_averaged_over_directions_N_per_m": 1.8, "outer_atoms_move_out_from_slab_middle_A": [{"Mn": -0.17}, {"Mn": -0.32}], "moment_within_spheres_of_topmost_atoms_μB": [{"Mn": 4.14, "Co": 1.68}, {"Mn": 4.07, "Co": 1.75}], "their_moment_within_spheres_in_the_crystal_μB": [{"Mn": 3.81, "Co": 1.78}, {"Mn": 3.81, "Co": 1.78}]}, "structure": {"cell": {"a": 3.29, "b": 4.349, "c": 8.462}, "sites": [["Mn", "2a", 0, 0, 0], ["Mn", "2b", 0, 0.5, 0.2471], ["Co", "2a", 0, 0, 0.5163], ["In", "2b", 0, 0.5, 0.7646]], "relaxed_in": "r²SCAN", "starting_structure": "a calculated one from the Materials Project", "slab": {"atoms": 24, "thickness_A": 11.6, "surface_cell": {"a": 3.29, "b": 9.51, "gamma": 90.0}}}, "ground_state": {"method": "r²SCAN", "program": "dft", "energy_above_hull_meV_per_atom": 124, "magnetic_order": "antiferromagnetic", "kind_of_order_is_decided_in_this_method": false}, "notes_on_the_results": {"notes": ["Another cut of this face gives 1.43 J/m², as the mean of its two sides.", "The remaining notes are on the crystal's structure and ground state.", "The crystal's relaxation began in space group F-43m with 4 atoms in the primitive cell, and didn't keep that symmetry.", "The magnetic order is undecided, since the order that was lowest in rougher runs has no final run on this structure.", "The pattern of the opposed spins is in doubt, since the order that was lowest in rougher runs seems to lack a change of structure by which the ground state gained.", "Against the structure on which the magnetic orders were first compared, the lowest one's relaxation strains the crystal by up to 35.1% and shifts atoms by up to 0.07 Å."]}, "run_times": {"this_property": ["The learned potential PET-OMat, first guess at the structure, which DFT may not use (8 atoms): 10 s on 4 vCPUs (Intel Xeon).", "The learned potential PET-OMat, screening and relaxations of candidate slabs, 3 runs (at most 96 atoms): from 44 s (1 face) to 1.8 min (13 faces) on 16 vCPUs, summing to 3.4 min.", "r²SCAN relaxation in a fixed cell (24 atoms, 55 k-points, spin-polarised, cell with vacuum, 6 steps): 7.2 min on 16 vCPUs (Intel Xeon).", "r²SCAN single point (24 atoms, 119 k-points, spin-polarised, cell with vacuum): 3.0 min on 16 vCPUs (Intel Xeon).", "r²SCAN single point, 2 runs (8 atoms, spin-polarised): 60 s (1,785 k-points) and 75 s (1,768 k-points) on 4 vCPUs (Intel Xeon 6975P-C).", "r²SCAN relaxation in a fixed cell, 3 runs (spin-polarised, cell with vacuum): from 37 s (16 atoms, 99 k-points, 4 steps) to 1.7 min (24 atoms, 44 k-points, 5 steps) on 16 vCPUs (AMD EPYC), summing to 4.0 min.", "r²SCAN single point, 4 runs (spin-polarised): from 46 s (8 atoms, 1,734 k-points) to 2.1 min (24 atoms, 102 k-points, cell with vacuum) on 16 vCPUs (AMD EPYC), summing to 4.9 min.", "Together these used 6.2 vCPU-hours.", "These runs were for 4 cuts of its faces together."]}}